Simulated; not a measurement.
{"formula": "La2Cu2O5", "space_group": "C2/m", "property": "infrared spectrum", "method": {"name": "r²SCAN, from the harmonic vibrations at Γ and the Born charges, with those charges from Berry phases, and with the electronic permittivity in HSE06", "program": "dft", "known_error": "In our tests of r²SCAN on 200 measured infrared and Raman lines of 41 crystals, half of the frequencies were within 1.6% and nine in ten within 7%, soft ones worst, but no intensity was compared with a measurement; none of those tests was on a magnet."}, "notes": ["In our tests HSE06's electronic permittivity was 5% below the measured one in MnO, and 7 to 25% below PBEsol+U's in four oxides.", "By symmetry, the optical modes are 8Ag + 4Bg, seen in Raman spectra alone; and 4Au + 8Bu, seen in infrared spectra alone.", "Only a few kinds of bond are examined in naming a mode's motion, so it may also stretch others.", "The magnetic order has less symmetry than the atoms, and the modes are averaged over its domains, so any splitting that it causes is left out.", "The lines are at their harmonic, transverse frequencies. Stability away from Γ wasn't calculated. Intensities are areas, averaged over directions and for a mole of the formula as it's written. A relative one has the largest as 100, and is null where symmetry forbids the line. Brackets give the direction of the field that is absorbed. Only the main shares of the kinetic energy are given.", "The remaining notes are on the crystal's structure and ground state.", "r²SCAN can choose the wrong magnetic order, or give one to a crystal that really has none."], "caution": "Some of these results are doubtful; see the notes after them.", "structure": {"cell": {"a": 13.105, "b": 4.032, "c": 5.105, "beta": 110.34}, "sites": [["La", "4i", 0.3811, 0, 0.6791], ["Cu", "4i", 0.0955, 0, 0.7923], ["O", "2a", 0, 0, 0], ["O", "4i", 0.185, 0, 0.5765], ["O", "4i", 0.4123, 0, 0.2077]], "relaxed_in": "r²SCAN", "starting_structure": "a calculated one from the Alexandria database"}, "values": {"infrared_active_lines": 12, "strongest_line_cm-1": 282, "its_intensity_km_per_mol": 1254, "total_intensity_km_per_mol": 6615, "highest_polar_longitudinal_frequency_cm-1": 689, "lines": [{"frequency_cm-1": 86, "symmetry": "Ag", "relative_intensity": null, "raman_active": true, "kinetic_energy": "La 66%, Cu 31%"}, {"frequency_cm-1": 108, "symmetry": "Bg", "relative_intensity": null, "raman_active": true, "kinetic_energy": "La 86%"}, {"frequency_cm-1": 130, "symmetry": "Bu (⊥ b)", "relative_intensity": 17, "raman_active": false, "kinetic_energy": "Cu 58%, La 37%"}, {"frequency_cm-1": 145, "symmetry": "Ag", "relative_intensity": null, "raman_active": true, "kinetic_energy": "Cu 63%, La 30%"}, {"frequency_cm-1": 159, "symmetry": "Au (∥ b)", "relative_intensity": 18, "raman_active": false, "kinetic_energy": "Cu 45%, La 39%, O 16%"}, {"frequency_cm-1": 173, "symmetry": "Bg", "relative_intensity": null, "raman_active": true, "kinetic_energy": "Cu 80%"}, {"frequency_cm-1": 175, "symmetry": "Ag", "relative_intensity": null, "raman_active": true, "kinetic_energy": "La 83%"}, {"frequency_cm-1": 180, "symmetry": "Bu (⊥ b)", "relative_intensity": 28, "raman_active": false, "kinetic_energy": "O 41%, La 29%, Cu 29%"}, {"frequency_cm-1": 200, "symmetry": "Bu (⊥ b)", "relative_intensity": 16, "raman_active": false, "kinetic_energy": "O 77%"}, {"frequency_cm-1": 238, "symmetry": "Ag", "relative_intensity": null, "raman_active": true, "kinetic_energy": "Cu 51%, O 33%, La 16%"}, {"frequency_cm-1": 272, "symmetry": "Bu (⊥ b)", "relative_intensity": 80, "raman_active": false, "kinetic_energy": "O 81%, Cu 16%"}, {"frequency_cm-1": 282, "symmetry": "Au (∥ b)", "relative_intensity": 100, "raman_active": false, "kinetic_energy": "O 77%, Cu 23%"}, {"frequency_cm-1": 284, "symmetry": "Ag", "relative_intensity": null, "raman_active": true, "kinetic_energy": "O 94%"}, {"frequency_cm-1": 333, "symmetry": "Ag", "relative_intensity": null, "raman_active": true, "kinetic_energy": "O 91%"}, {"frequency_cm-1": 342, "symmetry": "Bu (⊥ b)", "relative_intensity": 37, "raman_active": false, "kinetic_energy": "O 88%"}, {"frequency_cm-1": 362, "symmetry": "Ag", "relative_intensity": null, "raman_active": true, "kinetic_energy": "O 79%, Cu 18%"}, {"frequency_cm-1": 366, "symmetry": "Au (∥ b)", "relative_intensity": 72, "raman_active": false, "kinetic_energy": "O 94%"}, {"frequency_cm-1": 370, "symmetry": "Bg", "relative_intensity": null, "raman_active": true, "kinetic_energy": "O 90%", "motion": "stretches Cu–O"}, {"frequency_cm-1": 403, "symmetry": "Bu (⊥ b)", "relative_intensity": 12, "raman_active": false, "kinetic_energy": "O 95%"}, {"frequency_cm-1": 434, "symmetry": "Bg", "relative_intensity": null, "raman_active": true, "kinetic_energy": "O 98%", "motion": "stretches Cu–O"}, {"frequency_cm-1": 448, "symmetry": "Au (∥ b)", "relative_intensity": 35, "raman_active": false, "kinetic_energy": "O 96%", "motion": "stretches Cu–O"}, {"frequency_cm-1": 511, "symmetry": "Bu (⊥ b)", "relative_intensity": 73, "raman_active": false, "kinetic_energy": "O 92%", "motion": "stretches Cu–O"}, {"frequency_cm-1": 575, "symmetry": "Ag", "relative_intensity": null, "raman_active": true, "kinetic_energy": "O 86%", "motion": "stretches Cu–O"}, {"frequency_cm-1": 612, "symmetry": "Bu (⊥ b)", "relative_intensity": 40, "raman_active": false, "kinetic_energy": "O 88%", "motion": "stretches Cu–O"}]}, "ground_state": {"method": "r²SCAN", "program": "dft", "energy_above_hull_meV_per_atom": 26, "magnetic_order": "antiferromagnetic"}, "notes_on_the_results": {"notes": ["The second strongest line, at 272 cm⁻¹, is 80% as strong as the strongest, so a small error could make them change places.", "The Born charges, as means over directions and each element's atoms, are 4.20 for La, 1.73 for Cu and −2.37 for O. A line's dipole needn't follow from the mean Born charges, since their principal values run from 0.31 to 2.74 for Cu and from −3.28 to −1.52 for O.", "The remaining notes are on the crystal's structure and ground state.", "Another structure of this formula, a measured one (COD 2005541) in space group Pbam, lies 10 meV per atom below the crystal.", "Without a U, the gap in r²SCAN of a compound with moments on an open d shell can be several times too narrow."]}, "run_times": {"this_property": ["r²SCAN finite-difference Γ-point phonons with their ground state (18 atoms, 100 k-points, spin-polarised): 7.4 min on 16 vCPUs (AMD EPYC).", "r²SCAN single point with Berry-phase polarisation, 28 runs (18 atoms, 240 k-points, spin-polarised): 35 to 96 s each on 16 vCPUs, summing to 31 min.", "HSE06 single point (18 atoms, 36 k-points, spin-polarised): 54 s on 16 vCPUs (AMD EPYC).", "HSE06 DFPT permittivity and Born charges with their ground state (18 atoms, 36 k-points, further k-points of its own for the field's response, spin-polarised): 5.1 min on 32 vCPUs (AMD EPYC).", "Together these used 13 vCPU-hours."]}}